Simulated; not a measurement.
{"formula": "Ag2HgSiS4", "space_group": "Pmn2_1", "property": "point defect", "of": {"defect": "Hg on Ag's site"}, "method": {"name": "HSE06 supercell at one k-point, with the atoms held where r²SCAN left them after a search in PBEsol, and corrected for its size", "program": "VASP 6.6.1, with our DFT code for the band gap and the permittivities, and pydefect 0.10.1 for the correction"}, "notes": ["Charges from +1 to −1 were calculated, in a supercell of 48 atoms whose images lie 9.7 Å apart. There, at one mean-value k-point, away from Γ, VASP relaxed twelve defect structures with PBEsol, and then, with r²SCAN, the best at each charge that the defect held. A relaxation stops, often at its first step in the second functional, once it is predicted to gain under 4 meV more in the first or 8 meV in the second, and that gain is counted. One that runs out of steps may have up to 50 meV left. The size correction (after Kumagai and Oba) uses a static permittivity of 9.7 to 16.7 by axis.", "VASP then ran HSE06 on three of the defect's structures and on the perfect cell, with the atoms held. Those are the states that were stable in r²SCAN or might become so, and the hybrid hasn't tested any other charge. The valence-band top is the perfect cell's highest level, moved by r²SCAN's step from its k-point to the true top, and the gap of 1.7 eV is HSE06's by our DFT code. These values leave out spin–orbit coupling, which hardly changes the ground state's gap.", "Only the nearest neighbours are listed, so longer bonds may be left out.", "A shallow level's depth isn't the hybrid's own, since the model takes its mass and permittivity from the study in r²SCAN.", "The remaining notes are on the crystal's structure and ground state.", "r²SCAN puts Cu's and Ag's filled d levels too high, so such a compound's gap is typically 0.6 to 1.1 eV too narrow, and can close."], "structure": {"cell": {"a": 7.665, "b": 7.04, "c": 6.636}, "sites": [["Ag", "4b", 0.2412, 0.1707, 0], ["Hg", "2a", 0, 0.3673, 0.4858], ["Si", "2a", 0, 0.6756, 0.9825], ["S", "2a", 0, 0.3913, 0.8726], ["S", "2a", 0, 0.6852, 0.3037], ["S", "4b", 0.2252, 0.827, 0.8778]], "relaxed_in": "r²SCAN", "starting_structure": "a guess, made by putting other elements into another crystal's structure, and relaxing or resizing it with learned potentials"}, "values": {"host_band_gap_eV": 1.65, "stable_charges": [1, 0], "transition_levels": [{"charges": "+1/0", "above_valence_band_eV": 1.64, "below_conduction_band_eV": 0.02, "kind": "shallow donor"}]}, "ground_state": {"method": "r²SCAN", "program": "our DFT code", "energy_above_hull_meV_per_atom": 0, "magnetic_order": "none"}, "notes_on_the_results": {"notes": ["As the Fermi level rises through the gap, the defect's charge goes from +1 to 0. (+1/0) is shallow: no deeper state of its electron was found, and a hydrogen-like model with a calculated band mass of 0.22 free-electron masses binds it by roughly 0.018 eV. No negative state was found to be stable in the gap (though the crossing (+1/−1) lies only 0.14 eV inside the conduction band).", "Counting from the valence-band top, the study from r²SCAN's energies, in the same gap, has (+1/0) shallow, about 0.018 eV from the conduction-band bottom by a hydrogen-like model; (0/−1) at 1.65 eV.", "At a charge of +1, it has 4 S at 2.54 to 2.61 Å, where Ag had 4 S at 2.52 to 2.58 Å."], "on_the_method": {"known_error": "This sort of defect wasn't checked systematically, but donors' levels deeper than 0.1 eV were 0.3 eV from measured ones on average, and anion vacancies' 0.5 eV."}}, "run_times": {"this_property": ["Our DFT code, r²SCAN single point (16 atoms, 36 k-points): 14 s on 4 vCPUs (AMD EPYC).", "Our DFT code, HSE06 single point (16 atoms, 54 k-points): 2.8 min on 16 vCPUs (AMD EPYC).", "Our DFT code, r²SCAN single point with band energies (16 atoms, 54 k-points, bands at 4 k-points): 20 s on 4 vCPUs (AMD EPYC).", "Our DFT code, r²SCAN DFPT Γ-point phonons, permittivity and Born charges with their ground state (16 atoms, 72 k-points, 294-point k-mesh for the density and further k-points of its own for the field's response): 4.0 min on 16 vCPUs (AMD EPYC).", "Our DFT code, r²SCAN DFPT Γ-point phonons with their ground state (16 atoms, 250 k-points): 3.8 min on 16 vCPUs (AMD EPYC).", "pydefect, finite-size charge corrections, 20 runs: 2 to 3 s each on 4 vCPUs, summing to 49 s.", "Its runs, timed or not, include those on the perfect crystal, and the semilocal search for the defect's structures."]}}